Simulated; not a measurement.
{"formula": "ZrPd2In2", "space_group": "Pmmn", "property": "electric field gradients and quadrupole couplings", "method": {"name": "r²SCAN", "program": "our DFT code", "known_error": "In our tests on 74 crystals, 83 quadrupole couplings of various elements lay typically 10% from the measured ones, and within 25% four times in five, though small ones can be far off."}, "notes": ["The gradients are for atoms at rest. Vzz is the tensor's principal value of largest size. A coupling is the size of eQVzz/h, for the isotope's tabulated quadrupole moment Q (Stone, IAEA, INDC(NDS)-0833, 2021). A site's number counts its element's sites in the structure's order.", "Spin–orbit coupling is left out, which can move the gradients at and beside In. In our tests it moved some heavy elements' by next to nothing, and Bi's in Bi₂Se₃ by over half."], "caution": "Some of these results are doubtful; see the notes after them.", "values": {"sites": {"Zr": {"Vzz_1e21_V_per_m2": -6.41, "asymmetry": 0.55, "isotope": "91Zr", "quadrupole_coupling_size_MHz": 27.3, "highest_NQR_line_MHz": 7.77}, "Pd1": {"Vzz_1e21_V_per_m2": 5.51, "asymmetry": 0.22, "isotope": "105Pd", "quadrupole_coupling_size_MHz": 87.9, "highest_NQR_line_MHz": 26.1}, "Pd2": {"Vzz_1e21_V_per_m2": 3.08, "asymmetry": 0.18, "isotope": "105Pd", "quadrupole_coupling_size_MHz": 49.2, "highest_NQR_line_MHz": 14.7}, "In1": {"Vzz_1e21_V_per_m2": -8.03, "asymmetry": 0.79, "Vzz_axis": "along c (towards a neighbouring In)", "isotope": "115In", "quadrupole_coupling_size_MHz": 150, "highest_NQR_line_MHz": 23.7}, "In2": {"Vzz_1e21_V_per_m2": -8.46, "asymmetry": 0.16, "Vzz_axis": "along a", "isotope": "115In", "quadrupole_coupling_size_MHz": 158, "highest_NQR_line_MHz": 26.3}}}, "structure": {"origin_choice": 2, "cell": {"a": 4.586, "b": 4.597, "c": 9.601}, "sites": [["Zr", "2a", 0.25, 0.25, 0.1746], ["Pd", "2b", 0.25, 0.75, 0.3306], ["Pd", "2b", 0.25, 0.75, 0.9926], ["In", "2a", 0.25, 0.25, 0.5046], ["In", "2a", 0.25, 0.25, 0.8281]], "relaxed_in": "r²SCAN", "starting_structure": "a calculated one from the Alexandria database"}, "ground_state": {"method": "r²SCAN", "program": "our DFT code", "energy_above_hull_meV_per_atom": 43, "magnetic_order": "none"}, "notes_on_the_results": {"notes": ["By Löwdin's projections, In1's p orbital along the axis of Vzz holds 0.78 electrons, and the two across it 0.65 each on average; In2's p orbital along the axis of Vzz holds 0.91 electrons, and the two across it 0.78 each on average. These counts move charge from anions to cations, so they compare only between sites with like neighbours, and to about 0.03 electron. In our tests an imbalance of under 0.2 electron followed the gradient poorly.", "The gradient at Pd1 and Pd2 is what is left of large parts that cancel. In our repeats of gradients over 0.3 × 10²¹ V/m² that passed our other checks, our DFT code's and VASP's sizes differed by over a quarter at 3 of 36 sites of Pd and 12 of 55 of Pt.", "At Zr, Pd1 and Pd2, a coarser mesh of k-points may change the gradient by up to a quarter, or by 0.04 × 10²¹ V/m² where it is small."]}, "run_times": {"this_property": ["Our DFT code, r²SCAN single point with electric field gradients, 2 runs (10 atoms): 17 s (896 k-points) and 24 s (1,960 k-points) on 16 vCPUs (AMD EPYC).", "Our DFT code, r²SCAN single point (10 atoms, 448 k-points): 43 s on 4 vCPUs (AMD EPYC).", "Together these used 14 vCPU-minutes."]}}